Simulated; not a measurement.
{"formula": "AlSe", "space_group": "P6_3mc", "property": "electric field gradients and quadrupole couplings", "method": {"name": "r²SCAN+rVV10", "program": "dft", "known_error": "In our tests on 74 crystals, 83 quadrupole couplings of various elements lay typically 10% from the measured ones, and within 25% four times in five, though small ones can be far off."}, "notes": ["The gradients are for atoms at rest. Vzz is the tensor's principal value of largest size. A coupling is the size of eQVzz/h, for the isotope's tabulated quadrupole moment Q (Stone, IAEA, INDC(NDS)-0833, 2021). A site's number counts its element's sites in the structure's order.", "The remaining notes are on the crystal's structure and ground state.", "The gap in r²SCAN+rVV10 is typically 20 to 30% too narrow, by our tests."], "caution": "The crystal's structure or ground state is in some doubt; see the notes after the results.", "values": {"sites": {"Al1": {"Vzz_1e21_V_per_m2": -3.45, "asymmetry": 0.0, "Vzz_axis": "along c (towards a neighbouring Al)", "isotope": "27Al", "quadrupole_coupling_size_MHz": 12.2, "highest_NQR_line_MHz": 3.67}, "Al2": {"Vzz_1e21_V_per_m2": -3.46, "asymmetry": 0.0, "Vzz_axis": "along c (towards a neighbouring Al)", "isotope": "27Al", "quadrupole_coupling_size_MHz": 12.3, "highest_NQR_line_MHz": 3.68}, "Al3": {"Vzz_1e21_V_per_m2": -3.46, "asymmetry": 0.0, "Vzz_axis": "along c (towards a neighbouring Al)", "isotope": "27Al", "quadrupole_coupling_size_MHz": 12.3, "highest_NQR_line_MHz": 3.68}, "Al4": {"Vzz_1e21_V_per_m2": -3.46, "asymmetry": 0.0, "Vzz_axis": "along c (towards a neighbouring Al)", "isotope": "27Al", "quadrupole_coupling_size_MHz": 12.2, "highest_NQR_line_MHz": 3.67}, "Se1": {"Vzz_1e21_V_per_m2": -7.63, "asymmetry": 0.0}, "Se2": {"Vzz_1e21_V_per_m2": -7.75, "asymmetry": 0.0}, "Se3": {"Vzz_1e21_V_per_m2": -7.67, "asymmetry": 0.0}, "Se4": {"Vzz_1e21_V_per_m2": -7.65, "asymmetry": 0.0}}}, "structure": {"cell": {"a": 3.746, "c": 32.928}, "sites": [["Al", "2a", 0, 0, 0], ["Al", "2a", 0, 0, 0.0783], ["Al", "2b", "1/3", "2/3", 0.2503], ["Al", "2b", "1/3", "2/3", 0.3286], ["Se", "2a", 0, 0, 0.2155], ["Se", "2a", 0, 0, 0.3634], ["Se", "2b", "1/3", "2/3", 0.1131], ["Se", "2b", "1/3", "2/3", 0.9652]], "relaxed_in": "r²SCAN+rVV10", "starting_structure": "a guess, made by putting other elements into another crystal's structure, and relaxing or resizing it with learned potentials"}, "ground_state": {"method": "r²SCAN+rVV10", "program": "dft", "energy_above_hull_meV_per_atom": 11, "magnetic_order": "none"}, "notes_on_the_results": {"notes": ["By Löwdin's projections, Al2's p orbital along the axis of Vzz holds 0.77 electrons, and the two across it 0.50 each on average; Al3's p orbital along the axis of Vzz holds 0.77 electrons, and the two across it 0.50 each on average; Al4's p orbital along the axis of Vzz holds 0.77 electrons, and the two across it 0.50 each on average. These counts move charge from anions to cations, so they compare only between sites with like neighbours, and to about 0.03 electron. In our tests such counts followed large changes of a gradient, but not always those of about 10%.", "The remaining notes are on the crystal's structure and ground state.", "The crystal's relaxation moved far from the starting structure."]}, "run_times": {"this_property": ["r²SCAN+rVV10 single point with electric field gradients (16 atoms, 200 k-points): 11 s on 16 vCPUs (AMD EPYC).", "r²SCAN+rVV10 single point (16 atoms, 200 k-points): 30 s on 16 vCPUs (Intel Xeon).", "Together these used 11 vCPU-minutes."]}}